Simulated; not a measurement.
{"formula": "TlAgPdF6", "space_group": "P4_2nm", "property": "orbital make-up of the electronic states", "method": {"name": "r²SCAN, with Löwdin's projections of the states", "program": "our DFT code", "known_error": "In our tests on 61 crystals, our DFT code and VASP agreed within 0.05 eV on a centre and 1 point on a share nine times in ten, but another choice of orbitals often changes a share by 10 to 60% of itself, and typically moves a centre by 0.1 eV, or by 0.3 for an early metal's d and 0.7 for a metal's p."}, "notes": ["Our DFT code projects the states on free atoms' orbitals, made orthogonal by Löwdin's method, and our own script averages over energy, so counts and shares are approximate.", "A shell's centre is the mean energy of the middle 80% of its filled states, over all its element's atoms, and its marks are the means around their 10% and 90% points. Its count includes its share of the bonds, so a formally empty shell has one too.", "What a shell has below the lowest energy that is counted, as in the 2s bands of N, O and F, is left out, so its count can be short.", "Energies are from the valence-band top, and states are counted down to −12 eV, or −17 for Tl 6s. A shell may have gaps between its marks, so its centre is a mean and needn't be a level. Weight in a distant band can pull a mark far out, and the centre too.", "The shares of the highest filled and the lowest empty state are means over any states that are degenerate with them. Those within 0.3 eV can differ, since a flatter band nearby can outweigh that state.", "The rest of the states lies in shells that aren't named, such as most elements' outer s, or in no orbital, as between the atoms. Most metals' empty p shells aren't projected on, so their neighbours' counts and shares take in part of that weight.", "These states are calculated without spin–orbit coupling, which would split Tl 6p.", "The remaining notes are on the crystal's structure and ground state.", "r²SCAN puts Cu's and Ag's filled d levels too high, so such a compound's gap is typically 1 to 2 eV too narrow, and can close."], "values": {"filled_shells": {"Tl 6s": {"electrons_per_atom": 1.8, "centre_eV": -1.99, "lower_mark_eV": -5.9, "upper_mark_eV": -0.1}, "Tl 6p": {"electrons_per_atom": 0.4, "centre_eV": -3.97, "lower_mark_eV": -6.4, "upper_mark_eV": -1.5}, "Ag 4d": {"electrons_per_atom": 9.9, "centre_eV": -1.22, "lower_mark_eV": -2.7, "upper_mark_eV": -0.7}, "Pd 4d": {"electrons_per_atom": 7.6, "centre_eV": -4.11, "lower_mark_eV": -6.8, "upper_mark_eV": -1.3}, "F 2p": {"electrons_per_atom": 5.6, "centre_eV": -3.93, "lower_mark_eV": -6.1, "upper_mark_eV": -1.9}}, "shares_within_0.3_eV_of_the_valence_band_top_percent": {"Tl 6s": 37, "F 2p": 35, "Ag 4d": 17, "Pd 4d": 9, "the rest": 3}, "shares_within_0.3_eV_of_the_conduction_band_bottom_percent": {"Pd 4d": 50, "F 2p": 39, "Tl 6p": 2, "Ag 4d": 2, "Tl 6s": 1, "the rest": 7}, "shares_of_the_highest_filled_state_percent": {"F 2p": 35, "Tl 6s": 35, "Ag 4d": 18, "Pd 4d": 9, "the rest": 2}, "shares_of_the_lowest_empty_state_percent": {"Pd 4d": 49, "F 2p": 35, "Tl 6p": 4, "Tl 6s": 2, "Ag 4d": 1, "the rest": 10}}, "structure": {"cell": {"a": 5.389, "c": 10.61}, "sites": [["Tl", "2a", 0, 0, 0], ["Ag", "2a", 0, 0, 0.3175], ["Pd", "2a", 0, 0, 0.6605], ["F", "4c", 0.1661, 0.1661, 0.5228], ["F", "4c", 0.186, 0.186, 0.7863], ["F", "4c", 0.2453, 0.2453, 0.1677]], "relaxed_in": "r²SCAN", "starting_structure": "a calculated one from the Alexandria database"}, "ground_state": {"method": "r²SCAN", "program": "our DFT code", "energy_above_hull_meV_per_atom": 63, "magnetic_order": "none"}, "run_times": {"this_property": ["Our DFT code, r²SCAN single point with density of states (18 atoms, 75 k-points, 726-point k-mesh for the density of states): 47 s on 16 vCPUs (Intel Xeon)."]}}